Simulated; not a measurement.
{"formula": "GaAsO4", "space_group": "P3_121", "property": "Seebeck coefficient against doping and temperature", "of": {"carriers": "holes"}, "method": {"name": "Boltzmann equation at a constant relaxation time, on HSE06's bands with spin–orbit coupling, as our own script fitted them to its levels and r²SCAN's", "program": "The DFT code and BoltzTraP2 26.3.1", "known_error": "In our only tests with gaps over 1 eV in r²SCAN, on three oxides and TiCoSb, whose gaps reach 2.2 eV, it fell short of all 14 measured coefficients, typically by a third. Our checks add no k-points between the lines that a note describes, so a value can occasionally be off by several times what they show, above all where many bands cross near an edge, as in a supercell."}, "notes": ["Each mass is that of one parabolic band with as many holes and the same conductivity or Seebeck coefficient.", "The values without an axis are for grains of all orientations side by side.", "While one sign of carrier conducts, the coefficient depends on how the relaxation time changes with energy, and not on its length. The second set of values has scattering in proportion to the density of states, which in doped crystals missed measurements by more, nearly always falling short, and sometimes had the wrong sign.", "Doping only moves the Fermi level in the static crystal's bands, which is crude at 10²¹ per cm³. Phonon drag and polarons are left out, and whether the crystal can be so doped or so heated isn't calculated.", "The remaining notes are on the crystal's structure and ground state.", "The gap in r²SCAN is typically 20 to 30% too narrow, by our tests."], "caution": "Some of these results are doubtful; see the notes after them.", "structure": {"cell": {"a": 4.999, "c": 11.439}, "sites": [["Ga", "3a", 0.451, 0, "1/3"], ["As", "3b", 0.4491, 0, "5/6"], ["O", "6c", 0.0801, 0.6825, 0.2836], ["O", "6c", 0.1014, 0.7044, 0.7949]], "relaxed_in": "r²SCAN", "starting_structure": "a measured one from the Crystallography Open Database"}, "values": {"net_doping_per_cm3": [1e+18, 1e+19, 1e+20, 1e+21], "seebeck_coefficient_microvolt_per_K": {"300 K": [838, 639, 440, 241], "600 K": [872, 674, 475, 275], "900 K": [897, 698, 500, 301]}, "seebeck_coefficient_with_scattering_by_density_of_states_microvolt_per_K": {"300 K": [829, 630, 433, 240], "600 K": [878, 679, 481, 282], "900 K": [905, 706, 508, 309]}, "seebeck_coefficient_by_axis_microvolt_per_K": {"a": {"300 K": [851, 653, 454, 255], "600 K": [876, 677, 479, 278], "900 K": [895, 696, 498, 298]}, "c": {"300 K": [820, 621, 423, 221], "600 K": [866, 668, 469, 270], "900 K": [null, null, null, null]}}, "conductivity_over_relaxation_time_1e18_per_ohm_m_s": {"300 K": [0.0026, 0.026, 0.26, 2.5], "600 K": [0.0018, 0.018, 0.18, 1.7], "900 K": [0.0014, 0.014, 0.14, 1.3]}, "conductivity_over_relaxation_time_by_axis_1e18_per_ohm_m_s": {"a": {"300 K": [0.0022, 0.022, 0.22, 2.2], "600 K": [0.0016, 0.016, 0.16, 1.6], "900 K": [0.0013, 0.013, 0.13, 1.2]}, "c": {"300 K": [0.0034, 0.034, 0.34, 3.2], "600 K": [0.0021, 0.021, 0.21, 2.0], "900 K": [null, null, null, null]}}, "fermi_level_below_the_valence_band_top_eV": {"300 K": [-0.2, -0.14, -0.08, -0.02], "600 K": [-0.45, -0.33, -0.21, -0.08], "900 K": [-0.7, -0.52, -0.34, -0.16]}, "conductivity_mass_in_electron_masses": {"300 K": [11, 11, 11, 11], "600 K": [16, 16, 16, 16], "900 K": [21, 21, 21, 21]}, "seebeck_mass_in_electron_masses": {"300 K": [14, 14, 14, 14], "600 K": [9.4, 9.4, 9.3, 9.0], "900 K": [7.6, 7.6, 7.6, 7.4]}, "highest_power_factor_over_relaxation_time_1e10_W_per_m_K2_s": {"300 K": 15, "600 K": 13, "900 K": 12}, "doping_at_that_power_factor_per_cm3": {"300 K": 1e+21, "600 K": 1e+21, "900 K": 1e+21}, "seebeck_coefficient_at_that_power_factor_microvolt_per_K": {"300 K": 241, "600 K": 275, "900 K": 301}, "gap_of_these_bands_eV": 5.41}, "ground_state": {"method": "r²SCAN", "program": "dft", "energy_above_hull_meV_per_atom": 0, "magnetic_order": "none"}, "notes_on_the_results": {"notes": ["The holes are so heavy that they may hop rather than move in bands, which the calculation assumes.", "The bands are r²SCAN's, corrected by a fit to HSE06's own levels at 37 k-points. Near the edges the fit misses a point that is left out of it by about 3 meV, on average.", "The bands have a gap of 5.41 eV, against a gap of 4.14 eV in r²SCAN with spin–orbit coupling.", "Within 0.3 eV of their top, the valence bands have maxima at M (3 valleys), at M (3 valleys, 0.02 eV lower), at Γ (one valley, 0.08 eV lower), at K (2 valleys, with one spin, 0.11 eV lower) and further off at other points. Valleys with a barrier of under 15 meV between them count as one. Where the coupling parts the spins, a valley that is named for a point may lie beside it. Where two bands cross, the interpolation can make the crossing look like a valley.", "The sums count the calculated bands' states within 1.2 eV of the band edges, with BoltzTraP2's limit on the Fermi function's argument (fd._FD_XMAX) set to 60. For the second set, our script finds the mean squared velocity at each energy in bins of 0.005 meV, on up to eight randomly shifted k-meshes.", "BoltzTraP2 interpolated the bands from 205 k-points that symmetry leaves distinct, and misses further points near the edges by about 2 meV. The crystal's lattice planes lie up to 11.4 Å apart, so each k-point near a band edge was put on a line of 12 across the zone, at right angles to those planes. As a check, the sums were repeated with lines of half as many, and with a Fourier series that is smoother from one line to the next, each time with other random shifts. That changes the given tables of Seebeck coefficients and conductivities by 5% or less, with a coefficient's size taken as at least 86 μV/K and at most 500. Any that it changes by over 5%, or doesn't give, is null, as is an axis's coefficient wherever its conductivity is. So is any mass or power factor that rests on one, or itself changes by over 10%, or whose best doping isn't settled.", "The highest power factor is sought among the dopings of 10¹⁷ to 10²¹ per cm³ that give the coefficient the carriers' own sign, and leave the Fermi level within 0.5 eV of the gap. At 300, 600 and 900 K it is still rising at one of those limits."]}, "run_times": {"this_property": ["r²SCAN+SOC single point with band energies, 7 runs (18 atoms, 50 k-points): from 16 s (bands at 4 k-points) to 2.2 min (bands at 71 k-points) on 16 vCPUs, summing to 6.6 min.", "Gaussian-process model of a hybrid's correction to the bands, 3 runs: 1 s each on 4 vCPUs (AMD EPYC), summing to 3 s.", "HSE06+SOC single point with band energies, 5 runs (18 atoms, 36 k-points, bands at 6 k-points, light settings): 2.4 to 2.9 min each on 32 vCPUs (AMD EPYC), summing to 13 min.", "BoltzTraP2, band interpolation and Boltzmann transport, 3 runs (18 atoms, 34 bands): from 76 s (136 irreducible k-points) to 84 s (205 irreducible k-points) on 4 vCPUs (AMD EPYC), summing to 3.9 min.", "BoltzTraP2, band interpolation and search for valleys (18 atoms, 34 bands, 69 irreducible k-points): 5 s on 4 vCPUs (AMD EPYC).", "Together these used 9.0 vCPU-hours."]}}